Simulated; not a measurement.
{"formula": "ZrNbSe4", "space_group": "P2/m", "property": "relaxed structure and formation energy", "method": {"name": "r²SCAN+rVV10", "program": "dft", "known_error": "On layered crystals in our tests, it missed measured formation enthalpies by 0.08 eV per atom and volumes by 1.9% on average. Its competing phases and elements may have used any of our builds. Put on one zero, their energies agreed within 0.13 meV per atom in nine of ten, but about one magnetic run in fifty ended in another state."}, "notes": ["A learned potential took the relaxation's first steps, and DFT finished it. No distortion of lower symmetry was looked for, except any that an order of spins or orbitals brings, so the crystal may be unstable against one.", "The hull is built from a list of measured and predicted phases of these elements, in the same method. Most of those were relaxed by a learned potential and then loosely by DFT, which in a few left the potential's cell as it was.", "In our tests the cohesive energies of 22 transition metals missed by 0.4 eV per atom on average, and a compound carries its elements' errors in proportion.", "The states at the Fermi level are averaged over about 0.1 eV.", "A label such as Se1 counts that element's sites, in the structure's order.", "The formation energy is relative to ω-Zr (lower in r²SCAN+rVV10 than its usual form), bcc Nb and trigonal Se.", "Our list of phases has no other structure of this formula, so none was compared."], "values": {"formation_energy_eV_per_atom": -1.23, "energy_above_hull_meV_per_atom": 59, "cohesive_energy_eV_per_atom": 5.16, "band_gap_eV": 0.0, "states_at_fermi_level_per_eV_per_atom": 0.41, "unenhanced_sommerfeld_coefficient_mJ_per_K2_per_mol_of_atoms": 0.96, "density_g_per_cm3": 5.86, "volume_Å3_per_atom": 23.63, "magnetic_order": "none", "dimensions_of_bonding": 2, "is_polar": false, "nearest_neighbours_Å": {"Nb–Se": 2.61, "Zr–Se": 2.67}, "neighbours": {"Zr": "6 Se (4 at 2.67 and 2 at 2.68 Å), 2 Zr at 3.62 Å and 4 Nb at 3.64 Å [ZrSe₆ octahedron, angles 85 to 95°]", "Nb": "6 Se (2 at 2.61 and 4 at 2.62 Å) [NbSe₆ octahedron, angles 85 to 95°]", "Se1": "2 Nb at 2.62 Å and 1 Zr at 2.68 Å", "Se2": "1 Nb at 2.61 Å and 2 Zr at 2.67 Å"}, "shortest_distances_of_other_pairs_Å": {"Nb–Nb": 3.62}, "lowest_mixture_of_other_formulas": [{"formula": "NbSe2", "space_group": "P6_3/mmc", "share_of_atoms": 0.5, "formation_energy_eV_per_atom": -1.009, "structure_is_from": "the Materials Project"}, {"formula": "ZrSe2", "space_group": "P-3m1", "share_of_atoms": 0.5, "formation_energy_eV_per_atom": -1.57, "structure_is_from": "the Materials Project"}], "energy_above_that_mixture_meV_per_atom": 59}, "structure": {"cell": {"a": 6.306, "b": 3.622, "c": 6.208, "beta": 89.84}, "sites": [["Zr", "1a", 0, 0, 0], ["Nb", "1e", 0.5, 0.5, 0], ["Se", "2m", 0.3409, 0, 0.7416], ["Se", "2n", 0.1747, 0.5, 0.2619]], "relaxed_in": "r²SCAN+rVV10", "before_relaxation": {"source": "a calculated one, made by putting other elements into a structure from the Materials Project or the Crystallography Open Database and relaxing it with the learned potential PET-OMat", "space_group": "P2/m", "cell": {"a": 6.33, "b": 3.637, "c": 6.584, "beta": 90.14}, "sites": [["Zr", "1a", 0, 0, 0], ["Nb", "1e", 0.5, 0.5, 0], ["Se", "2m", 0.3393, 0, 0.7539], ["Se", "2n", 0.1752, 0.5, 0.2495]]}}, "notes_on_the_results": {"notes": ["Through its 6 Se, Zr shares edges with 2 Zr and 4 Nb. Through its 6 Se, Nb shares edges with 4 Zr and 2 Nb.", "The strongest bonds, judged by their lengths, form layers, and the shortest contact between those is Se–Se at 3.60 Å.", "No lower state came from starting with parallel or opposed spins. The first, coarse run had moments, which died in the relaxation."]}, "run_times": {"relaxation_and_ground_state": ["r²SCAN+rVV10 single point, 11 runs: from 5 s (6 atoms, 216 k-points, light settings) to 66 s (12 atoms, 120 k-points, spin-polarised, light settings) on 4 vCPUs, summing to 4.4 min.", "r²SCAN+rVV10 relaxation, 3 runs (6 atoms): from 32 s (576 k-points, 6 steps) to 76 s (224 k-points, spin-polarised, 7 steps) on 4 vCPUs, summing to 2.4 min.", "r²SCAN+rVV10 single point with band energies (6 atoms, 320 k-points, bands at 435 k-points): 21 s on 4 vCPUs (AMD EPYC 9R45).", "Together these used 29 vCPU-minutes."]}}